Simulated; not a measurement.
{"formula": "U3Pd20Si6", "space_group": "Fm-3m", "property": "orbital make-up of the electronic states", "method": {"name": "r²SCAN, with Löwdin's projections of the states", "program": "our DFT code", "known_error": "In our tests on 61 crystals, our DFT code and VASP agreed within 0.05 eV on a centre and 1 point on a share nine times in ten, but another choice of orbitals often changes a share by 10 to 60% of itself, and typically moves a centre by 0.1 eV, or by 0.3 for an early metal's d and 0.7 for a metal's p."}, "notes": ["Our DFT code projects the states on free atoms' orbitals, made orthogonal by Löwdin's method, and our own script averages over energy, so counts and shares are approximate.", "A shell's centre is the mean energy of the middle 80% of its filled states, over all its element's atoms, and its marks are the means around their 10% and 90% points. Its count includes its share of the bonds, so a formally empty shell has one too.", "Energies are from the Fermi level, and states are counted down to −12 eV, or −17 for U 6d and Si 3p. A shell may have gaps between its marks, so its centre is a mean and needn't be a level. Weight in a distant band can pull a mark far out, and the centre too.", "In reality the 5f states of U are much changed by spin–orbit coupling and by correlation, which are left out, so their figures are only a rough guide.", "Densities of states are of both spins, and are converged to about 5%, except beside narrow peaks and in dips. Those at the Fermi level are averaged over about 0.1 eV, so beside a steep edge they take in its tail.", "The rest of the states lies in shells that aren't named, such as most elements' outer s, or in no orbital, as between the atoms. Most metals' empty p shells aren't projected on, so their neighbours' counts and shares take in part of that weight.", "The d shell of U is wide enough to take in part of the neighbours' states, so its weight in the filled states and at the Fermi level can be too high.", "The remaining notes are on the crystal's structure and ground state.", "A partly filled 5f shell has several states in r²SCAN, and a calculation can end in one that is up to 0.1 eV per atom above the lowest, with another gap and another ranking of the magnetic orders. In our tests, r²SCAN's volumes for metals with moments on uranium ran from 4% too small to 7% too large.", "Spin–orbit coupling, which is left out, splits the 5f bands of uranium, and DFT can miss strong correlation in them, so the real states at the Fermi level may be quite different.", "r²SCAN can give a metal moments that are too large, or that the real one lacks, and can choose the wrong order."], "caution": "The crystal's structure or ground state is in some doubt; see the notes after the results.", "values": {"filled_shells": {"U 6d": {"electrons_per_atom": 2.4, "centre_eV": -3.35, "lower_mark_eV": -6.3, "upper_mark_eV": -0.5}, "U 5f": {"electrons_per_atom": 2.9, "centre_eV": -0.73, "lower_mark_eV": -3.3, "upper_mark_eV": -0.1}, "Pd 4d": {"electrons_per_atom": 9.3, "centre_eV": -3.51, "lower_mark_eV": -5.4, "upper_mark_eV": -1.7}, "Si 3p": {"electrons_per_atom": 2.8, "centre_eV": -4.44, "lower_mark_eV": -6.5, "upper_mark_eV": -0.8}}, "states_at_the_fermi_level_per_eV_per_atom": 0.37, "mean_states_per_eV_per_atom_in_ranges_from_the_fermi_level": {"−1.5 to 0 eV": 0.55, "−0.3 to 0 eV": 0.59, "0 to 0.3 eV": 0.49, "0 to 1.5 eV": 0.63}, "shares_at_the_fermi_level_percent": {"U 5f": 39, "Pd 4d": 24, "Si 3p": 13, "U 6d": 10, "the rest": 14}, "states_at_the_fermi_level_per_eV_per_atom_of_its_element": {"U 6d": 0.36, "U 5f": 1.39, "Pd 4d": 0.13, "Si 3p": 0.23}}, "structure": {"cell": {"a": 12.28}, "sites": [["U", "4a", 0, 0, 0], ["U", "8c", 0.25, 0.25, 0.25], ["Pd", "32f", 0.3843, 0.3843, 0.3843], ["Pd", "48h", 0, 0.173, 0.173], ["Si", "24e", 0.2674, 0, 0]], "relaxed_in": "r²SCAN", "starting_structure": "a measured one from the Crystallography Open Database"}, "ground_state": {"method": "r²SCAN", "program": "our DFT code", "energy_above_hull_meV_per_atom": 0, "magnetic_order": "antiferromagnetic"}, "notes_on_the_results": {"notes": ["Within 1.5 eV of the Fermi level the density of states, per eV and atom and averaged over about 0.1 eV, is highest (1.11) at +1.35 eV. Within 1.5 eV of the Fermi level it is lowest (0.31) at −1.05 eV.", "The remaining notes are on the crystal's structure and ground state.", "The ground state's moments on uranium are the spins alone, without the orbital moments that spin–orbit coupling brings. The real moments on uranium, and their order, may be quite different, and in many such metals they vanish.", "In its magnetic order, a distortion shifts atoms by up to 0.02 Å, which is averaged out in the structure that is given."]}, "run_times": {"this_property": ["Our DFT code, r²SCAN single point with density of states, 2 runs (58 atoms, 384-point k-mesh for the density of states, spin-polarised): 33 min (48 k-points) and 58 min (180 k-points) on 16 vCPUs (Intel Xeon)."]}}